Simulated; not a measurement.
{"what": "The least recoil energy that knocks CuBr off a surface, as in sputtering and in the ion step of plasma atomic layer etching", "surface": "bare Cu(111), then modified (added Br: 3 in the cell, or 4.6 per nm²)", "kick": "It's given to the group CuBr, led by its Cu, with ligands that it shared with its neighbours, along the outward normal. All its atoms get the same velocity, whereas a real collision usually hits one. Of a recoil of the Cu alone, only 44% would be the motion of the group as a whole, so its threshold could be quite different.", "series": "Other records change the material, its ending, the modifier, its coverage, the kicked atoms or the angle.", "method": "Born–Oppenheimer molecular dynamics in plane-wave PAW DFT, with r²SCAN in VASP, a cutoff of 400 eV and no dipole correction. It has a shifted 2×2 mesh, Gaussian smearing of 0.2 eV, whose free energy it follows, and the PAW files Br and Cu.", "search": "The kicked atoms are given one common velocity, and the rest start still, at 0 K. Velocity Verlet moves them on VASP's forces, with no thermostat and a time step that keeps each move under about 0.1 Å. As bonds stretch, the electrons are solved again from spin-polarised starts, and a lower state is taken. A trial near the threshold then goes back to about where that state became the lower. The energy that it still gains is added to the outward motion of the kicked atoms and their ligands. A trial ends once the leading atom has turned back, or has come clear, with whatever it carries, by 2.5 Å more than the covalent radii's sum and at least 4 Å, or by 0.8 Å less once it's over the whole slab and pulled by under 0.2 eV/Å. One that does neither in 1.6 ps or 700 steps, or that nears the slab's next image, counts as not leaving. One that is clear counts as leaving if it has energy to spare. That is its kinetic energy along the normal, less the binding that remains and the numerical drift of the total energy, of which a hot molecule, or one with atoms that weren't kicked, is charged only its rise's share. The binding comes from the slab and the fragment calculated apart, each neutral and as it stands. Kicks are tried until one that takes it off and one that doesn't lie within 6%. That assumes that a stronger kick never does less, which can fail where the atom runs into others or can take them with it. Where that seemed likely, a weaker kick was tried too.", "limits": "This is one site and one direction, and counts only the first flight. What leaves is taken to be neutral, and the electrons stay in their lowest state that was found. Their total spin is free to change, which a real flight may be too quick for, and would then cost more. There are no vibrations, which would spread the threshold, and no spin–orbit coupling, which would lower it for a heavy open-shell atom. It isn't the ion energy at which sputtering begins, since an ion passes on only part of its energy, and that has to be turned outwards.", "check_against_measurements": "Three thresholds in r²SCAN were checked against electron-beam damage. A threshold's largest part is the energy to free an atom, which was checked by 24 elements' cohesive energies, without zero-point or spin–orbit terms. In r²SCAN those are a mean of 0.36 eV (6%) off, and the differences between elements 0.51 eV (25%), of which 94% have the right sign. The three thresholds meet the marks that were set beforehand, but those differences miss theirs, of 20%, so a comparison between elemental solids is rough. Cu's own cohesive energy is 3.86 eV, 10.7% over the measured one (Kittel, 2005). Its bonds to other elements weren't checked.", "slab": "Cu₆₀Br₃, over 66 Å². The slab was cut from the bulk crystal, with 5 atomic layers. The lowest 2 are held at the bulk's places. The modified layer is the lowest, in r²SCAN+rVV10 in our DFT code, of those that learned potentials proposed after 9,401 trial structures. A plasma leaves a layer that is less ordered, and often thicker. Its lattice is r²SCAN+rVV10's, from our DFT code. Its free atoms were relaxed in r²SCAN in VASP, to a largest force of 0.03 eV/Å.", "threshold_in_r²SCAN": {"eV": 4.99, "between_eV": [4.86, 5.127], "found": "as the middle of those two kicks, to within 2.7%", "the_Cu_leaves_just_above_it_as": "CuBr", "ratio_to_the_frozen_removal_energy": 1.03}, "the_kicked_atoms": {"about": "In r²SCAN, before the kick. Bonds are judged by distance, up to 1.25 times the covalent radii's sum, but none is counted between a compound's cations, and only one for an H on a non-metal. Bader's charges scatter by about 0.1 e between like atoms.", "kicked_mass_Da": 143.4, "depth_of_the_Cu_under_the_highest_atom_Å": 2.02, "bonds_to_the_rest_Å": {"Cu–Cu": [2.49, 2.49, 2.5, 2.51, 2.51, 2.51, 2.55, 2.56, 2.56], "Br–Cu": [2.51, 2.51]}, "bonds_within_the_group_Å": {"Cu–Br": [2.5]}, "Bader_charges_e": {"the_kicked_Cu": 0.1, "the_whole_group": -0.32, "mean_of_the_atoms_that_hold_it": {"Cu": 0.06}}}, "frozen_removal_energy": {"about": "The energy to take the kicked atoms far away with every atom frozen, theirs and the slab's, as single points on the r²SCAN structure. The slab and the free atoms are each neutral, and each the lowest that a few starting spins led to. The other methods start from r²SCAN's electronic states, and only rVV10 has long-range dispersion. Nothing relaxes, so it's more than a desorption energy.", "eV": {"r²SCAN": 4.84, "r²SCAN+rVV10": 5.31, "PBEsol": 5.06, "RPBE": 3.18}, "the_methods": "agree that it costs energy", "spread_eV": 2.13, "spread_%_of_r²SCAN's": 44.1, "moments_in_r²SCAN_μB": {"free CuBr": 0, "the slab that is left": 0.0}}, "trials_in_r²SCAN": [{"kick_eV": 4.86, "outcome": "the Cu turned back", "after_fs": 516, "steps_calculated": 97, "highest_rise_of_the_group's_centre_Å": 3.45, "drift_of_the_total_energy_%_of_the_kick": 0.0}, {"kick_eV": 5.127, "outcome": "CuBr leaves", "after_fs": 342, "steps_calculated": 69, "highest_rise_of_the_group's_centre_Å": 4.01, "kinetic_energy_along_the_normal_eV": 0.09, "binding_that_remains_eV": 0.12, "spare_eV": 0.03, "drift_of_the_total_energy_%_of_the_kick": -1.1}, {"kick_eV": 7.073, "outcome": "CuBr leaves", "after_fs": 193, "steps_calculated": 54, "highest_rise_of_the_group's_centre_Å": 4.3, "kinetic_energy_along_the_normal_eV": 2.12, "binding_that_remains_eV": 0.09, "spare_eV": 2.14, "drift_of_the_total_energy_%_of_the_kick": -1.5}], "the_slowest_flight_that_left": {"about": "In r²SCAN, after the kick of 5.127 eV. The rise, the kinetic energy and the pull are along the normal, for the centre of mass of the kicked atoms with any ligands that hung on them, less any that have broken away. Their moment is that within the PAW spheres, which hold only part of it.", "columns": ["fs", "rise_Å", "kinetic_energy_eV", "the_cell's_potential_energy_eV", "pull_back_eV_per_Å", "moment_μB"], "rows": [[22.05, 0.56, 4.48, 0.63, 1.65, 0.0], [43.8, 1.07, 3.67, 1.37, 1.65, 0.0], [66.62, 1.55, 2.85, 2.03, 1.68, 0.0], [93.24, 2.03, 2.05, 2.85, 1.57, 0.0], [128.9, 2.56, 1.27, 3.46, 1.39, 0.0], [168.9, 3.01, 0.7, 3.9, 1.09, 0.0], [234.66, 3.52, 0.29, 4.14, 0.62, 0.0], [342.28, 4.01, 0.09, 4.34, 0.15, 0.0]], "hardest_pull_eV_per_Å": 1.8, "at_a_rise_of_Å": 1.31, "as_CuBr_comes_clear": {"angle_from_the_normal_deg": 24, "kinetic_energy_of_its_sideways_motion_eV": 0.02, "kinetic_energy_of_its_rotation_and_vibration_eV": 0.42, "kinetic_energy_of_the_slab_eV": 0.21, "largest_move_of_an_atom_of_the_slab_Å": 0.29}}, "tests_of_the_method": {"The frozen removal energy in r²SCAN on a shifted 4×4 mesh": {"eV": 4.87, "difference_eV": 0.03, "difference_%": 0.6}}, "structure": {"about": "In Å, with atoms counted from 0.", "cell": [[8.721, 0.0, 0.0], [-4.36, 7.553, 0.0], [0.0, 0.0, 24.2]], "symbols": ["Cu", "Cu", "Cu", "Cu", "Cu", "Cu", "Cu", "Cu", "Cu", "Cu", "Cu", "Cu", "Cu", "Cu", "Cu", "Cu", "Cu", "Cu", "Cu", "Cu", "Cu", "Cu", "Cu", "Cu", "Cu", "Cu", "Cu", "Cu", "Cu", "Cu", "Cu", "Cu", "Cu", "Cu", "Cu", "Cu", "Cu", "Cu", "Cu", "Cu", "Cu", "Cu", "Cu", "Cu", "Cu", "Cu", "Cu", "Cu", "Cu", "Cu", "Cu", "Cu", "Cu", "Cu", "Cu", "Cu", "Cu", "Cu", "Cu", "Cu", "Br", "Br", "Br"], "positions": [[-1.454, 2.518, 2.0], [-1.454, 5.035, 2.0], [-3.634, 6.294, 2.0], [0.727, 1.259, 2.0], [0.727, 3.776, 2.0], [2.907, 0.0, 2.0], [2.907, 2.518, 2.0], [2.907, 5.035, 2.0], [0.727, 6.294, 2.0], [5.087, 1.259, 2.0], [5.087, 3.776, 2.0], [7.267, 0.0, 2.0], [-0.727, 1.259, 4.056], [-0.727, 3.776, 4.056], [-2.907, 5.035, 4.056], [1.454, 0.0, 4.056], [1.454, 2.518, 4.056], [-0.727, 6.294, 4.056], [3.634, 1.259, 4.056], [3.634, 3.776, 4.056], [1.454, 5.035, 4.056], [5.814, 0.0, 4.056], [5.814, 2.518, 4.056], [3.634, 6.294, 4.056], [-0.002, -0.004, 6.11], [-0.003, 2.519, 6.117], [-2.186, 3.774, 6.106], [-2.184, 6.294, 6.119], [2.183, 1.257, 6.117], [-0.001, 5.035, 6.109], [4.361, -0.006, 6.106], [4.361, 2.516, 6.109], [2.176, 3.769, 6.108], [2.177, 6.289, 6.108], [6.543, 1.256, 6.119], [4.358, 5.03, 6.108], [-3.642, 6.283, 8.176], [0.724, 1.255, 8.145], [-1.461, 2.526, 8.176], [-1.455, 5.033, 8.16], [2.918, -0.002, 8.176], [0.726, 3.785, 8.179], [0.726, 6.293, 8.191], [5.086, 1.256, 8.16], [2.914, 2.521, 8.179], [2.906, 5.033, 8.163], [7.263, -0.012, 8.176], [5.087, 3.775, 8.191], [-2.916, 5.037, 10.216], [1.439, 0.009, 10.177], [-0.712, 1.251, 10.177], [-0.716, 3.74, 10.236], [-0.733, 6.296, 10.216], [1.438, 2.491, 10.179], [1.446, 5.016, 10.22], [5.82, -0.007, 10.216], [3.596, 1.25, 10.236], [3.621, 3.76, 10.22], [3.647, 6.318, 10.251], [5.819, 2.513, 10.216], [2.907, 5.036, 12.261], [-1.452, 5.011, 12.254], [5.064, 1.249, 12.254]], "held_atoms": [0, 1, 2, 3, 4, 5, 6, 7, 8, 9, 10, 11, 12, 13, 14, 15, 16, 17, 18, 19, 20, 21, 22, 23], "kicked_atoms": [51, 61], "direction_of_the_kick": [0, 0, 1], "moves_of_over_0.2_Å_by_the_end_of_the_trial_at_5.127_eV": {"Cu 51": [-0.92, 1.67, 4.35], "Cu 56": [-0.02, -0.1, 0.19], "Br 60": [-0.24, -0.05, 0.16], "Br 61": [0.54, -0.96, 3.74], "Br 62": [0.09, 0.15, 0.18]}}, "run_times": ["r²SCAN relaxation in VASP (63 atoms): 1,692 s on 32 vCPUs (AMD EPYC).", "single point in VASP (r²SCAN), 6 runs (61 to 63 atoms): 292 to 1,241 s each on 32 vCPUs (AMD EPYC, Intel Xeon).", "single points of a free atom or molecule in VASP, in several spin states (r²SCAN), 3 runs (2 atoms): 133 to 225 s each on 16 vCPUs (AMD EPYC, Intel Xeon).", "a leg of a r²SCAN trajectory in VASP, 7 runs (63 atoms): 2,252 to 5,182 s each on 32 vCPUs (AMD EPYC, Intel Xeon).", "single points in VASP (r²SCAN, r²SCAN+rVV10, PBEsol, RPBE), 2 runs (61 to 63 atoms): 432 to 435 s each on 32 vCPUs (AMD EPYC, Intel Xeon).", "single points of a free atom or molecule in VASP, in several spin states (r²SCAN, r²SCAN+rVV10, PBEsol, RPBE) (2 atoms): 135 s on 16 vCPUs (AMD EPYC).", "r²SCAN single point in VASP, with Bader's charges by critic2 (63 atoms): 485 s on 32 vCPUs (AMD EPYC)."]}